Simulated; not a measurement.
{"formula": "Ti3CuZn12", "space_group": "P4/mmm", "property": "electric field gradients and quadrupole couplings", "method": {"name": "r²SCAN", "program": "dft", "known_error": "In our tests on 74 crystals, none a known magnet or with a U, 83 quadrupole couplings lay typically 10% from the measured ones, but small ones can be far off, and in four salts with nearly degenerate d orbitals Fe's Mössbauer splittings were mostly 1.6 to 3 times too large."}, "notes": ["The gradients are for atoms at rest. Vzz is the tensor's principal value of largest size. A coupling is the size of eQVzz/h, for the isotope's tabulated quadrupole moment Q (Stone, IAEA, INDC(NDS)-0833, 2021). A site's number counts its element's sites in the structure's order.", "The gradients are those of the magnetic state, whose order, uneven filling of the orbitals or slight distortion can give a site a gradient or an asymmetry that the structure's symmetry forbids. Where it makes a site's atoms differ, the largest is given. An NQR line leaves out the hyperfine field of that order, which would split it."], "caution": "Some of these results are doubtful; see the notes after them.", "values": {"sites": {"Ti1": {"Vzz_1e21_V_per_m2": -0.56, "asymmetry": 0.0, "isotope": "49Ti", "quadrupole_coupling_size_MHz": 3.34, "highest_NQR_line_MHz": 0.715}, "Ti2": {"Vzz_1e21_V_per_m2": 0.56, "asymmetry": 0.0, "isotope": "49Ti", "quadrupole_coupling_size_MHz": 3.33, "highest_NQR_line_MHz": 0.715}, "Cu": {"Vzz_1e21_V_per_m2": -0.26, "asymmetry": 0.0, "Vzz_axis": "along c", "isotope": "63Cu", "quadrupole_coupling_size_MHz": 1.37, "highest_NQR_line_MHz": 0.685}, "Zn1": {"Vzz_1e21_V_per_m2": 4.42, "asymmetry": 0.0, "isotope": "67Zn", "quadrupole_coupling_size_MHz": 13.0, "highest_NQR_line_MHz": 3.91}, "Zn2": {"Vzz_1e21_V_per_m2": 4.41, "asymmetry": 0.0, "isotope": "67Zn", "quadrupole_coupling_size_MHz": 13.0, "highest_NQR_line_MHz": 3.91}, "Zn3": {"Vzz_1e21_V_per_m2": 4.94, "asymmetry": 0.0, "isotope": "67Zn", "quadrupole_coupling_size_MHz": 14.6, "highest_NQR_line_MHz": 4.37}, "Zn4": {"Vzz_1e21_V_per_m2": 4.29, "asymmetry": 0.3, "isotope": "67Zn", "quadrupole_coupling_size_MHz": 12.6, "highest_NQR_line_MHz": 3.73}, "Zn5": {"Vzz_1e21_V_per_m2": 1.94, "asymmetry": 0.55, "isotope": "67Zn", "quadrupole_coupling_size_MHz": 5.71, "highest_NQR_line_MHz": 1.63}}}, "structure": {"cell": {"a": 3.931, "c": 14.723}, "sites": [["Ti", "1a", 0, 0, 0], ["Ti", "2g", 0, 0, 0.2587], ["Cu", "1b", 0, 0, 0.5], ["Zn", "1c", 0.5, 0.5, 0], ["Zn", "1d", 0.5, 0.5, 0.5], ["Zn", "2h", 0.5, 0.5, 0.2594], ["Zn", "4i", 0, 0.5, 0.1292], ["Zn", "4i", 0, 0.5, 0.3852]], "relaxed_in": "r²SCAN", "starting_structure": "a calculated one from the Alexandria database"}, "ground_state": {"method": "r²SCAN", "program": "dft", "energy_above_hull_meV_per_atom": 13, "magnetic_order": "antiferromagnetic", "kind_of_order_is_decided_in_this_method": false}, "notes_on_the_results": {"notes": ["At Cu, a coarser mesh of k-points changes the gradient by 19%.", "By Löwdin's projections, Cu's d orbitals hold 9.81 electrons, and dxy + dx²−y² − (dxz + dyz)/2 − dz² is +0.01, with z along the axis of Vzz. These counts move charge from anions to cations, so they compare only between sites with like neighbours, and to about 0.03 electron. A positive imbalance makes Vzz more positive, but uneven p orbitals, which aren't counted, often outweigh it.", "At Ti1, Ti2, Zn1, Zn2, Zn3, Zn4 and Zn5, a coarser mesh of k-points may change the gradient by up to a quarter, or by 0.04 × 10²¹ V/m² where it is small.", "The remaining notes are on the crystal's structure and ground state.", "The magnetic order is undecided, since the lowest states are too close to rank with confidence. Only some starts reach its moments, and DFT often gives such a metal moments that the real one lacks, so this one's may not be real."]}, "run_times": {"this_property": ["r²SCAN single point with electric field gradients, 2 runs (32 atoms, spin-polarised): 1.7 min (128 k-points) and 1.7 min (243 k-points) on 16 vCPUs (AMD EPYC).", "r²SCAN single point (32 atoms, 576 k-points, spin-polarised): 5.0 min on 16 vCPUs (AMD EPYC).", "Together these used 2.2 vCPU-hours."]}}